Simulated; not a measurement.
{"formula": "K7LiSi8", "space_group": "Pa-3", "property": "band gap under pressure", "method": {"name": "r²SCAN, from cells of slightly less and more volume with the shape and atoms relaxed, at 0 K", "program": "dft", "known_error": "In our tests of r²SCAN on nine mostly stiff crystals without moments, the gap's dE/d ln V was on average 1.0 eV from the measured one and its dE/dP 7 meV per GPa, though a soft crystal's error per GPa can be many times that."}, "notes": ["The remaining notes are on the crystal's structure and ground state.", "The gap in r²SCAN is typically 20 to 30% too narrow, by our tests."], "structure": {"cell": {"a": 12.494}, "sites": [["K", "4a", 0, 0, 0], ["K", "24d", 0.0432, 0.226, 0.3107], ["Li", "4b", 0.5, 0.5, 0.5], ["Si", "8c", 0.3043, 0.3043, 0.3043], ["Si", "24d", 0.0534, 0.6983, 0.9318]], "relaxed_in": "r²SCAN", "starting_structure": "a calculated one from the Materials Project"}, "values": {"gap_slope_with_pressure_meV_per_GPa": 93.7, "gap_slope_with_log_volume_eV": -1.81, "least_direct_gap_slope_with_log_volume_eV": -1.92, "hydrostatic_bulk_modulus_GPa": 19.3}, "ground_state": {"method": "r²SCAN", "program": "dft", "energy_above_hull_meV_per_atom": 0, "band_gap_eV": 2.07, "magnetic_order": "none"}, "notes_on_the_results": {"notes": ["With 2% less and more volume (steps of 0.02 in ln V), and the shape and atoms relaxed, the pressure changes by +0.40 and −0.37 GPa, which is a bulk modulus of 19.3 GPa.", "The r²SCAN gap changes by +35 meV when squeezed and by −37 meV when stretched, so dE/d ln V is −1.81 eV and dE/dP is 93.7 meV per GPa.", "The least direct gap changes by +38 meV when squeezed and by −39 meV when stretched, so its dE/d ln V is −1.92 eV and its dE/dP is 99.6 meV per GPa."]}, "run_times": {"this_property": ["r²SCAN relaxation in a fixed cell, 3 runs (64 atoms, 3×3×3 k-mesh): from 17 s (3 steps) to 36 s (4 steps) on 16 vCPUs (AMD EPYC), summing to 83 s.", "r²SCAN single point with band energies, 3 runs (64 atoms, 2×2×2 k-mesh, bands at 28 k-points): 44 to 53 s each on 16 vCPUs (AMD EPYC), summing to 2.4 min.", "Together these used 61 vCPU-minutes."]}}